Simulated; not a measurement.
{"formula": "C8H12CuN4O6V2", "space_group": "P2_1/c", "property": "band gap", "method": {"name": "HSE06, without phonons or spin–orbit coupling", "program": "dft", "known_error": "In our tests on nine magnetic oxides of copper, HSE06's gap was always wider than the measured one, by 1.4 eV on average."}, "notes": ["The least direct gap is taken within one spin.", "HSE06's band edges were sought on its k-mesh, at points where the ground state's bands lie at or near their edges, and where its own levels pointed to a narrower gap. So a place that symmetry doesn't fix is usually taken from those bands, and is only rough.", "Excitations within a partly filled d shell can absorb light far below this gap.", "Coordinates of k are in the reciprocal axes of the conventional cell.", "The remaining notes are on the crystal's structure and ground state.", "r²SCAN binds monovalent Cu in oxides too weakly against divalent Cu and the metal, by about 0.1 eV for each Cu atom in our test against measurement. So it makes Cu₂O unstable against CuO and Cu, though the real one is stable.", "r²SCAN+rVV10 can choose the wrong magnetic order, or give one to a crystal that really has none."], "caution": "The crystal's structure or ground state is in some doubt; see the notes after the results.", "structure": {"cell": {"a": 7.568, "b": 5.28, "c": 16.891, "beta": 101.69}, "sites": [["Cu", "2a", 0, 0, 0], ["V", "4e", 0.0605, 0.0145, 0.8076], ["C", "4e", 0.2104, 0.5386, 0.9705], ["C", "4e", 0.2675, 0.6588, 0.0959], ["C", "4e", 0.3217, 0.139, 0.5136], ["C", "4e", 0.4701, 0.1824, 0.6613], ["O", "4e", 0.0306, 0.0631, 0.1131], ["O", "4e", 0.0911, 0.7318, 0.7528], ["O", "4e", 0.2546, 0.1481, 0.8368], ["N", "4e", 0.177, 0.7237, 0.0228], ["N", "4e", 0.356, 0.0593, 0.5925], ["H", "4e", 0.1523, 0.543, 0.907], ["H", "4e", 0.2673, 0.76, 0.1512], ["H", "4e", 0.3803, 0.1916, 0.9944], ["H", "4e", 0.3989, 0.1906, 0.7114], ["H", "4e", 0.4042, 0.577, 0.8207], ["H", "4e", 0.4987, 0.6268, 0.3558]], "relaxed_in": "r²SCAN+rVV10", "starting_structure": "a measured one from the Crystallography Open Database"}, "values": {"band_gap_eV": 3.12, "gap_type": "between opposite spins", "valence_top_at": "near k = (0.33, 0.25, 0.17)", "conduction_bottom_at": "zone-boundary point k = (0.5, 0, 0)", "least_direct_gap_eV": 3.13, "least_direct_gap_at": "zone-boundary point k = (0.5, 0, 0)", "sizes_of_the_largest_moments_within_atomic_spheres_μB": {"Cu": 0.73}}, "ground_state": {"method": "r²SCAN+rVV10", "program": "dft", "energy_above_hull_meV_per_atom": 178, "band_gap_eV": 1.78, "magnetic_order": "ferromagnetic", "kind_of_order_is_decided_in_this_method": false}, "notes_on_the_results": {"notes": ["The valence top is in the minority spin, and the conduction bottom in the other.", "The remaining notes are on the crystal's structure and ground state.", "The magnetic order is undecided, since the lowest states are too close to rank with confidence."]}, "run_times": {"this_property": ["HSE06 single point with band energies (66 atoms, 12 k-points, bands at 9 k-points, spin-polarised): 92 s on 32 vCPUs (AMD EPYC)."]}}